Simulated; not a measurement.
{"material": "amorphous Ta₀.₈Y₀.₂O₂.₃ on 4H-SiC", "family": "amorphous insulators on GaN and silicon carbide", "design": {"channel": "4H-SiC", "host": "Ta", "guest": "Y", "share": 0.2, "nitrogen": 0}, "what": "one cell of amorphous Ta₀.₈Y₀.₂O₂.₃", "formula": "Ta24Y6O69", "method": "Quenched from the melt with the learned potential PET-MAD, which also gave the vibrations, and relaxed with its cell in r²SCAN (our DFT code). The gap with vibrations is from one snapshot, so its difference from the gap at rest is noisy. A gap is at Γ. It passes over one filled level for every 20 anions, and up to as many empty ones that are spread over fewer than ten atoms. The optical permittivity is from r²SCAN in VASP.", "check_against_measurements": {"summary": "Barriers for holes were compared with 18 photoemission values from three groups, mostly of simple oxides on GaN. A change of insulator within one group's values was 0.63 eV off, against 1.03 eV for predicting no change, but among the metal oxides alone it was hardly better than predicting no change. Barriers for electrons failed the same check (1.6 eV off, no better than no change), and oxynitrides, the interface's own dipole and the other properties are unchecked.", "properties": {"barrier for holes": {"bar": "missed, with an error in a change of 0.63 eV, where 0.5 was allowed and predicting no change gives 1.03", "least_change_taken_as_resolved": "0.65 eV"}}, "failed": {"barrier for electrons": "an error in a change of 1.63 eV, against a bar of 0.50 and 1.60 for predicting no change"}}, "known_limit": "Against 12 measured cases on GaN and SiC, ten of this method's conduction edges were within about 0.8 eV, as often high as low. MgO's was about 3 eV too low, and that of an oxide of Al and Ti 1.5 eV too high. So a change in the barrier for electrons between insulators was no better than predicting none.", "caveats": ["By our own rule, a cell is partly crystallised if its cations' strongest Bragg peak is over half a perfect crystal's. Glassy ones have 0.15 to 0.4 of it, and some lie between.", "The hybrid's gaps of these glasses can miss those of real films by about 2 eV either way. Silica's is 9.9 eV against a measured 8.9 (Afanas'ev and Stesmans, 2000), and MgO's barriers on GaN are 2.3 eV for holes and 0.1 for electrons, against a measured 1.2 and 2.8 (Supardan and colleagues, 2019)."], "quench_ps": 13.8, "partly_crystallised": false, "density_g_cm3": 7.178, "optical_permittivity_zz": 4.03, "gap_ev": {"r2scan": 3.863, "hse06": 4.925, "dielectric_dependent_pbe0": 5.677, "dielectric_dependent_pbe0_with_vibrations": 5.478}, "cations": {"Ta": {"anions_around": 5.875, "median_bond_angstrom": 1.98}, "Y": {"anions_around": 7.333, "median_bond_angstrom": 2.343}}, "largest_force_left_ev_angstrom": 0.052, "structure_from_learned_potential": {"lattice_angstrom": [[11.412, 0.0, 0.0], [0.0, 11.412, 0.0], [0.0, 0.0, 11.412]], "sites_fractional": [["O", 0.5658, 0.8154, 0.0639], ["O", 0.1078, 0.8254, 0.2771], ["O", 0.3956, 0.4222, 0.8635], ["Ta", 0.7208, 0.5516, 0.8778], ["Ta", 0.8087, 0.5058, 0.2489], ["O", 0.1036, 0.3791, 0.4127], ["Y", 0.7593, 0.063, 0.3303], ["Ta", 0.1279, 0.4975, 0.7018], ["O", 0.417, 0.4859, 0.2995], ["O", 0.1215, 0.6574, 0.7513], ["Y", 0.392, 0.0377, 0.2713], ["O", 0.5968, 0.3427, 0.4216], ["O", 0.0008, 0.812, 0.8664], ["Ta", 0.0558, 0.9823, 0.3598], ["O", 0.9147, 0.9074, 0.4154], ["O", 0.832, 0.4106, 0.1106], ["O", 0.2124, 0.9201, 0.4312], ["O", 0.9302, 0.681, 0.4227], ["O", 0.6415, 0.4319, 0.9718], ["O", 0.9533, 0.0579, 0.2519], ["Ta", 0.1717, 0.0848, 0.8535], ["Ta", 0.5286, 0.3555, 0.2685], ["O", 0.7048, 0.6724, 0.4704], ["O", 0.2143, 0.4502, 0.0654], ["O", 0.175, 0.0377, 0.2282], ["O", 0.5688, 0.6666, 0.8697], ["O", 0.2499, 0.6509, 0.2355], ["O", 0.7798, 0.6703, 0.9781], ["Ta", 0.5533, 0.3353, 0.8307], ["O", 0.3343, 0.095, 0.8095], ["Y", 0.9349, 0.2955, 0.7712], ["O", 0.4356, 0.7813, 0.3846], ["Ta", 0.461, 0.7419, 0.9521], ["O", 0.8009, 0.6701, 0.2368], ["Ta", 0.3294, 0.5329, 0.1679], ["Ta", 0.8056, 0.7769, 0.3708], ["Y", 0.0123, 0.4484, 0.0317], ["O", 0.0702, 0.1079, 0.4673], ["O", 0.8513, 0.4556, 0.8644], ["Ta", 0.9191, 0.7654, 0.9996], ["O", 0.9129, 0.2449, 0.9844], ["O", 0.2053, 0.2322, 0.9432], ["Y", 0.4894, 0.2062, 0.5134], ["Ta", 0.1336, 0.2557, 0.5137], ["Ta", 0.3815, 0.6611, 0.6529], ["Ta", 0.7787, 0.2946, 0.4793], ["O", 0.2866, 0.5183, 0.6576], ["O", 0.649, 0.4827, 0.2506], ["O", 0.4067, 0.3656, 0.1232], ["O", 0.6113, 0.4726, 0.7573], ["O", 0.1851, 0.9273, 0.7703], ["O", 0.5983, 0.0334, 0.9712], ["O", 0.154, 0.6357, 0.42], ["O", 0.4599, 0.2292, 0.9473], ["O", 0.9956, 0.5146, 0.2429], ["O", 0.52, 0.2553, 0.698], ["Ta", 0.6669, 0.9426, 0.0984], ["Ta", 0.1679, 0.7863, 0.8431], ["O", 0.0335, 0.1311, 0.7886], ["O", 0.5028, 0.7978, 0.634], ["Y", 0.9385, 0.0573, 0.0616], ["O", 0.6241, 0.2805, 0.1526], ["O", 0.8221, 0.2449, 0.3321], ["O", 0.1285, 0.0127, 0.9935], ["O", 0.4142, 0.6181, 0.0587], ["O", 0.8503, 0.4594, 0.4018], ["O", 0.6959, 0.2448, 0.8763], ["O", 0.4417, 0.2177, 0.3156], ["O", 0.7627, 0.1169, 0.1071], ["O", 0.2892, 0.2287, 0.5093], ["O", 0.3362, 0.7076, 0.8118], ["O", 0.7373, 0.4275, 0.5862], ["O", 0.7671, 0.8847, 0.2333], ["O", 0.7522, 0.6384, 0.725], ["O", 0.6845, 0.891, 0.4441], ["O", 0.6908, 0.1532, 0.4989], ["O", 0.1222, 0.3198, 0.6653], ["Ta", 0.6722, 0.5721, 0.6005], ["Ta", 0.0238, 0.5394, 0.4089], ["O", 0.3555, 0.0348, 0.0735], ["O", 0.317, 0.8564, 0.2209], ["O", 0.9061, 0.2633, 0.5798], ["O", 0.5813, 0.0139, 0.2261], ["Ta", 0.7458, 0.2758, 0.0356], ["O", 0.0088, 0.6335, 0.0259], ["Ta", 0.1803, 0.8983, 0.1339], ["Ta", 0.2536, 0.7695, 0.3729], ["O", 0.0094, 0.8668, 0.0994], ["Ta", 0.3259, 0.3376, 0.9811], ["O", 0.075, 0.4334, 0.8449], ["O", 0.5052, 0.5742, 0.5841], ["O", 0.0153, 0.5125, 0.5859], ["O", 0.2299, 0.7954, 0.998], ["Ta", 0.4386, 0.0509, 0.9373], ["O", 0.4331, 0.8934, 0.8864], ["O", 0.4638, 0.0139, 0.4686], ["O", 0.2917, 0.7371, 0.5483], ["Ta", 0.5271, 0.8652, 0.4879], ["O", 0.8107, 0.9109, 0.0061]]}, "structure_after_r2scan": {"lattice_angstrom": [[11.062, 0.162, 0.218], [0.162, 11.235, 0.928], [0.218, 0.928, 11.213]], "sites_fractional": [["O", 0.5546, 0.8136, 0.0621], ["O", 0.1156, 0.8358, 0.3058], ["O", 0.3935, 0.4391, 0.8737], ["Ta", 0.7222, 0.5635, 0.8552], ["Ta", 0.7897, 0.4989, 0.2399], ["O", 0.1485, 0.3981, 0.41], ["Y", 0.7125, 0.1017, 0.2968], ["Ta", 0.1321, 0.5728, 0.6594], ["O", 0.3868, 0.4514, 0.3187], ["O", 0.1302, 0.7232, 0.7082], ["Y", 0.3916, 0.0334, 0.2642], ["O", 0.5769, 0.3378, 0.4392], ["O", 0.0245, 0.812, 0.8872], ["Ta", 0.0554, 0.9974, 0.3475], ["O", 0.9313, 0.9059, 0.448], ["O", 0.8214, 0.4376, 0.0957], ["O", 0.2317, 0.9425, 0.4368], ["O", 0.9273, 0.681, 0.3875], ["O", 0.6323, 0.4281, 0.9608], ["O", 0.9374, 0.062, 0.2425], ["Ta", 0.1502, 0.1265, 0.8275], ["Ta", 0.5235, 0.3466, 0.2816], ["O", 0.69, 0.7071, 0.472], ["O", 0.1962, 0.4308, 0.0709], ["O", 0.1799, 0.0386, 0.2075], ["O", 0.5698, 0.6549, 0.9027], ["O", 0.1749, 0.6007, 0.2572], ["O", 0.816, 0.6699, 0.9195], ["Ta", 0.5545, 0.3313, 0.8344], ["O", 0.3308, 0.1229, 0.7982], ["Y", 0.9318, 0.3398, 0.7195], ["O", 0.4479, 0.863, 0.3842], ["Ta", 0.448, 0.7387, 0.9679], ["O", 0.8133, 0.6617, 0.1681], ["Ta", 0.2873, 0.5019, 0.1897], ["Ta", 0.813, 0.813, 0.3891], ["Y", 0.0081, 0.4336, 0.9925], ["O", 0.0784, 0.13, 0.4258], ["O", 0.8407, 0.4282, 0.8728], ["Ta", 0.9191, 0.7371, 0.0321], ["O", 0.9228, 0.2537, 0.0377], ["O", 0.1925, 0.2565, 0.9281], ["Y", 0.4883, 0.1729, 0.5491], ["Ta", 0.1384, 0.249, 0.5069], ["Ta", 0.4288, 0.6192, 0.6936], ["Ta", 0.7752, 0.2957, 0.4836], ["O", 0.2911, 0.5196, 0.6677], ["O", 0.6189, 0.4853, 0.2274], ["O", 0.3847, 0.3359, 0.1513], ["O", 0.5788, 0.5005, 0.7458], ["O", 0.1716, 0.9755, 0.7539], ["O", 0.6007, 0.0299, 0.932], ["O", 0.1708, 0.6558, 0.4794], ["O", 0.454, 0.2223, 0.9587], ["O", 0.9609, 0.4833, 0.2885], ["O", 0.5195, 0.2613, 0.7074], ["Ta", 0.6648, 0.9439, 0.0769], ["Ta", 0.1791, 0.8162, 0.8294], ["O", 0.9803, 0.1554, 0.8407], ["O", 0.5593, 0.7332, 0.6709], ["Y", 0.9397, 0.0529, 0.038], ["O", 0.639, 0.2707, 0.1675], ["O", 0.8022, 0.3059, 0.3169], ["O", 0.1378, 0.021, 0.9805], ["O", 0.3825, 0.6081, 0.0893], ["O", 0.7547, 0.49, 0.4237], ["O", 0.7004, 0.2463, 0.8767], ["O", 0.4961, 0.1677, 0.3408], ["O", 0.7514, 0.1061, 0.0812], ["O", 0.2967, 0.2021, 0.5035], ["O", 0.3402, 0.6957, 0.8216], ["O", 0.7436, 0.3767, 0.6307], ["O", 0.7738, 0.884, 0.2367], ["O", 0.7729, 0.6004, 0.6897], ["O", 0.6839, 0.9277, 0.4457], ["O", 0.705, 0.1473, 0.5034], ["O", 0.1285, 0.2521, 0.6777], ["Ta", 0.6753, 0.5426, 0.5671], ["Ta", 0.0516, 0.558, 0.3884], ["O", 0.355, 0.0037, 0.0664], ["O", 0.319, 0.8167, 0.2319], ["O", 0.9355, 0.2705, 0.5414], ["O", 0.5735, 0.0051, 0.2014], ["Ta", 0.7531, 0.2925, 0.0283], ["O", 0.0241, 0.6088, 0.0444], ["Ta", 0.1876, 0.8919, 0.1306], ["Ta", 0.274, 0.7929, 0.4055], ["O", 0.0236, 0.8458, 0.1088], ["Ta", 0.318, 0.3331, 0.9909], ["O", 0.0666, 0.4715, 0.7949], ["O", 0.5107, 0.5528, 0.5459], ["O", 0.0155, 0.5012, 0.5658], ["O", 0.2481, 0.8016, 0.9946], ["Ta", 0.4311, 0.0433, 0.9171], ["O", 0.4291, 0.8937, 0.8633], ["O", 0.4882, 0.9765, 0.5888], ["O", 0.3676, 0.7389, 0.5636], ["Ta", 0.5426, 0.8483, 0.525], ["O", 0.8164, 0.8982, 0.0047]]}, "run_times": ["r²SCAN and HSE06 on the channel's crystal in our DFT code (8 atoms): 8 s on 16 vCPUs (Intel Xeon).", "melt, quench and vibrations of the glass with PET-MAD, 6 runs (99 atoms): 1,159 to 2,492 s each on 4 vCPUs (AMD EPYC, Intel Xeon).", "r²SCAN relaxation of the glass in our DFT code, 6 runs (99 atoms): 208 to 518 s each on 16 vCPUs (AMD EPYC, Intel Xeon).", "levels of the glass in our DFT code, once with HSE06 and twice with dielectric-dependent PBE0, 6 runs (99 atoms): 199 to 825 s each on 16 vCPUs (AMD EPYC, Intel Xeon).", "melt and quench of the insulator on the channel with PET-MAD, 10 runs (279 atoms): 1,349 to 1,879 s each on 16 vCPUs (AMD EPYC).", "r²SCAN relaxation of the stack in our DFT code, 10 runs (375 atoms): 204 to 418 s each on 16 vCPUs (AMD EPYC, Intel Xeon)."]}